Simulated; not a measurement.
{"series": "Wet etching by water, with 3 further water molecules: Ge–OSiH₃, with OH or F on the centre", "what_changes": "the number of F groups on the centre", "about": "These values are gathered from the members' own records, and the series may have further members that aren't given here. A pair of members is compared in the methods that have both. The methods disagree on it if two put it in opposite orders, each by more than any stated margin, and it's otherwise too close to tell if one is within that margin. Signs are counted likewise. A percentage is null where the mean size is within the margin. Agreement between methods doesn't show that they're right.", "quantities": [{"quantity": "the free-energy barrier at 25 °C, in kJ/mol, as the largest rise from the separate reactants, their complex or an intermediate", "methods_and_checks": ["Each cluster is a free molecule, whose name gives the bond that breaks after a dash, or as atoms 1 and 2 of its SMILES, and one step's rate isn't a film's etch rate. The functionals' values are def2-TZVPD single points by PySCF 2.15.1, in SMD water unless another continuum is named, on B3LYP-D4's structures, which a learned potential proposed, and with B3LYP-D4's vibrations. Any CCSD(T) is Psi4 1.11's DLPNO, with MP2's correction to the basis limit and ωB97M-V's solvation. The separate reactants are the cluster alone, and the etchant with its waters, each at 1 mol/L but for water, which is pure. Every method's barrier is along the path whose top is the lowest found by ωB97M-V, though it may start from a minimum beside that path, and every method's highest free energy is on that same path, which needn't be the lowest by the other methods. These calculations missed their check against measurements. ωB97M-V's barriers are 13 kJ/mol (17%) off on average for molecules in water, and order 49 of 53 clearly different pairs rightly, but its differences are about as far off as the measured ones are large. Against films' etch rates it's 27 kJ/mol (30%) off for Si, Ge and their compounds, and 44 (54%) too low for metals' oxides. It orders only 24 of 35 clear pairs of films rightly, and wrongly makes nitride faster than silica in dilute HF, and Ge slower than Si in H₂O₂."], "members": [{"member": "Ge(OH)₃–OSiH₃", "note": "Associative.", "ωB97M-V": 51.8, "PBE0-D3(BJ)": 46.9, "r²SCAN-D4": 37.4, "LC-ωPBE-D3(BJ)": 54.0, "CCSD(T)": 72.1, "ωB97M-V in C-PCM": 55.4}, {"member": "Ge(OH)₂F–OSiH₃", "note": "Associative.", "ωB97M-V": 28.0, "PBE0-D3(BJ)": 25.3, "r²SCAN-D4": 30.2, "LC-ωPBE-D3(BJ)": 29.9, "ωB97M-V in C-PCM": 26.2}, {"member": "Ge(OH)F₂–OSiH₃", "note": "Associative.", "ωB97M-V": 26.1, "r²SCAN-D4": 32.6, "LC-ωPBE-D3(BJ)": 28.1, "ωB97M-V in C-PCM": 29.5}]}, {"quantity": "the path's highest free energy above the separate reactants at 25 °C, in kJ/mol", "methods_and_checks": ["Each cluster is a free molecule, whose name gives the bond that breaks after a dash, or as atoms 1 and 2 of its SMILES, and one step's rate isn't a film's etch rate. The functionals' values are def2-TZVPD single points by PySCF 2.15.1, in SMD water unless another continuum is named, on B3LYP-D4's structures, which a learned potential proposed, and with B3LYP-D4's vibrations. Any CCSD(T) is Psi4 1.11's DLPNO, with MP2's correction to the basis limit and ωB97M-V's solvation. The separate reactants are the cluster alone, and the etchant with its waters, each at 1 mol/L but for water, which is pure. Every method's barrier is along the path whose top is the lowest found by ωB97M-V, though it may start from a minimum beside that path, and every method's highest free energy is on that same path, which needn't be the lowest by the other methods. These calculations missed their check against measurements. ωB97M-V's barriers are 13 kJ/mol (17%) off on average for molecules in water, and order 49 of 53 clearly different pairs rightly, but its differences are about as far off as the measured ones are large. Against films' etch rates it's 27 kJ/mol (30%) off for Si, Ge and their compounds, and 44 (54%) too low for metals' oxides. It orders only 24 of 35 clear pairs of films rightly, and wrongly makes nitride faster than silica in dilute HF, and Ge slower than Si in H₂O₂."], "members": [{"member": "Ge(OH)₃–OSiH₃", "ωB97M-V": 51.8, "PBE0-D3(BJ)": 46.9, "r²SCAN-D4": 37.4, "LC-ωPBE-D3(BJ)": 54.0, "CCSD(T)": 72.1, "ωB97M-V in C-PCM": 55.4}, {"member": "Ge(OH)₂F–OSiH₃", "ωB97M-V": 25.0, "PBE0-D3(BJ)": 25.1, "r²SCAN-D4": 19.3, "LC-ωPBE-D3(BJ)": 29.6, "ωB97M-V in C-PCM": 22.6}, {"member": "Ge(OH)F₂–OSiH₃", "ωB97M-V": 17.4, "r²SCAN-D4": 11.6, "LC-ωPBE-D3(BJ)": 18.1, "ωB97M-V in C-PCM": 21.3}]}, {"quantity": "the free energy of the whole reaction with the neutral reagent, between separate molecules with no explicit water at 25 °C, in kJ/mol", "methods_and_checks": ["Each cluster is a free molecule, whose name gives the bond that breaks after a dash, or as atoms 1 and 2 of its SMILES, and one step's rate isn't a film's etch rate. The functionals' values are def2-TZVPD single points by PySCF 2.15.1, in SMD water unless another continuum is named, on B3LYP-D4's structures, which a learned potential proposed, and with B3LYP-D4's vibrations. Any CCSD(T) is Psi4 1.11's DLPNO, with MP2's correction to the basis limit and ωB97M-V's solvation. The separate reactants are the cluster alone, and the etchant with its waters, each at 1 mol/L but for water, which is pure.", "Against eight measured equilibria, ωB97M-V's net reactions are 28 kJ/mol (109%) too favourable for the four in which HF replaces a borate's OH, and 6 (47%) off on average for the rest."], "members": [{"member": "Ge(OH)₃–OSiH₃", "ωB97M-V": 0.3, "PBE0-D3(BJ)": 0.3, "r²SCAN-D4": -0.8, "LC-ωPBE-D3(BJ)": 1.9, "CCSD(T)": 1.5, "ωB97M-V in C-PCM": 1.9}, {"member": "Ge(OH)₂F–OSiH₃", "ωB97M-V": -3.4, "PBE0-D3(BJ)": -3.7, "r²SCAN-D4": -5.0, "LC-ωPBE-D3(BJ)": -1.7, "CCSD(T)": -2.1, "ωB97M-V in C-PCM": -1.2}, {"member": "Ge(OH)F₂–OSiH₃", "ωB97M-V": -6.6, "PBE0-D3(BJ)": -6.8, "r²SCAN-D4": -8.3, "LC-ωPBE-D3(BJ)": -4.9, "CCSD(T)": -4.8, "ωB97M-V in C-PCM": -4.2}, {"member": "GeF₃–OSiH₃", "ωB97M-V": -7.8, "PBE0-D3(BJ)": -8.0, "r²SCAN-D4": -9.6, "LC-ωPBE-D3(BJ)": -5.7, "CCSD(T)": -6.1, "ωB97M-V in C-PCM": -4.5}], "agreement": {"margin": 4.0, "all methods": {"on_each_member's_sign": {"agree": 2, "disagree": 0, "too_close_to_tell": 2}, "on_each_pair's_order": {"agree": 2, "disagree": 0, "too_close_to_tell": 4}}, "PBE0-D3(BJ) against ωB97M-V": {"on_each_member's_sign": {"agree": 2, "disagree": 0, "too_close_to_tell": 2}, "on_each_pair's_order": {"agree": 3, "disagree": 0, "too_close_to_tell": 3}, "mean_difference": -0.175, "mean_absolute_difference_as_percent_of_the_mean_size": 3.9, "mean_absolute_difference_in_changes_between_members_as_percent_of_their_mean_size": 3.3}, "r²SCAN-D4 against ωB97M-V": {"on_each_member's_sign": {"agree": 2, "disagree": 0, "too_close_to_tell": 2}, "on_each_pair's_order": {"agree": 3, "disagree": 0, "too_close_to_tell": 3}, "mean_difference": -1.55, "mean_absolute_difference_as_percent_of_the_mean_size": 34.3, "mean_absolute_difference_in_changes_between_members_as_percent_of_their_mean_size": 8.0}, "LC-ωPBE-D3(BJ) against ωB97M-V": {"on_each_member's_sign": {"agree": 2, "disagree": 0, "too_close_to_tell": 2}, "on_each_pair's_order": {"agree": 2, "disagree": 0, "too_close_to_tell": 4}, "mean_difference": 1.77, "mean_absolute_difference_as_percent_of_the_mean_size": 39.2, "mean_absolute_difference_in_changes_between_members_as_percent_of_their_mean_size": 5.5}, "CCSD(T) against ωB97M-V": {"on_each_member's_sign": {"agree": 2, "disagree": 0, "too_close_to_tell": 2}, "on_each_pair's_order": {"agree": 2, "disagree": 0, "too_close_to_tell": 4}, "mean_difference": 1.5, "mean_absolute_difference_as_percent_of_the_mean_size": 33.1, "mean_absolute_difference_in_changes_between_members_as_percent_of_their_mean_size": 8.0}, "ωB97M-V in C-PCM against ωB97M-V": {"on_each_member's_sign": {"agree": 2, "disagree": 0, "too_close_to_tell": 2}, "on_each_pair's_order": {"agree": 2, "disagree": 0, "too_close_to_tell": 4}, "mean_difference": 2.38, "mean_absolute_difference_as_percent_of_the_mean_size": 52.5, "mean_absolute_difference_in_changes_between_members_as_percent_of_their_mean_size": 19.3}}}]}